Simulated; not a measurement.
{"formula": "CuNb2S4", "space_group": "P3m1", "property": "Bader charges", "method": {"name": "r²SCAN+rVV10, with Bader's analysis of the density", "program": "our DFT code", "known_error": "In our tests on over 100 crystals, our DFT code's and VASP's mean charges of an element differed by 0.01 e in the median, and by about 0.3 e at most, in perchlorates, where our DFT code's match a calculation with all the electrons."}, "notes": ["Sites are numbered by element in the order of the structure's list, and are given only where an element's atoms differ by 0.05 e or more.", "A Bader charge is not an oxidation state: in a salt it's usually smaller, and in an alloy it also counts how the atoms share the space.", "Our own script averages the atoms' charges, and gives any maximum of the density on a bond between two like atoms of a non-metal or metalloid to those atoms.", "Electrons between the atoms, as in an electride, count as an atom's unless the density has a maximum there."], "caution": "The crystal's structure or ground state is in some doubt; see the notes after the results.", "structure": {"cell": {"a": 3.367, "c": 12.651}, "sites": [["Cu", "1a", 0, 0, 0], ["Nb", "1a", 0, 0, 0.2254], ["Nb", "1b", "1/3", "2/3", 0.7044], ["S", "1a", 0, 0, 0.5852], ["S", "1a", 0, 0, 0.8277], ["S", "1b", "1/3", "2/3", 0.0985], ["S", "1b", "1/3", "2/3", 0.3455]], "relaxed_in": "r²SCAN+rVV10", "starting_structure": "a calculated one from the Materials Project"}, "values": {"mean_charges_e": {"Cu": 0.54, "Nb": 1.61, "S": -0.94}, "charges_of_unlike_sites_e": {"Nb1": 1.56, "Nb2": 1.66, "S1": -0.87, "S2": -0.97, "S3": -1.06, "S4": -0.86}, "mean_basin_volumes_Å3": {"Cu": 12.7, "Nb": 13.0, "S": 21.4}}, "ground_state": {"method": "r²SCAN+rVV10", "program": "our DFT code", "energy_above_hull_meV_per_atom": 33, "magnetic_order": "ferromagnetic", "kind_of_order_is_decided_in_this_method": false}, "notes_on_the_results": {"notes": ["The remaining notes are on the crystal's structure and ground state.", "The crystal lies 33 meV per atom above another structure of this formula, one from our own calculations in space group Cm.", "The magnetic order is undecided, since the lowest states are too close to rank with confidence. DFT often gives a metal weak moments that the real one lacks, so this one's may not be real."]}, "run_times": {"this_property": ["Our DFT code, r²SCAN+rVV10 single point with Bader charges (7 atoms, 900 k-points, spin-polarised): 32 s on 16 vCPUs (Intel Xeon)."]}}